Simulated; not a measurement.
{"formula": "BiMg2VO6", "space_group": "Pnma", "property": "Bader charges", "method": {"name": "r²SCAN, with Bader's analysis of the density", "program": "our DFT code", "known_error": "In our tests on over 100 crystals, our DFT code's and VASP's mean charges of an element differed by 0.01 e in the median, and by about 0.3 e at most, in perchlorates, where our DFT code's match a calculation with all the electrons."}, "notes": ["Sites are numbered by element in the order of the structure's list, and are given only where an element's atoms differ by 0.05 e or more.", "A Bader charge is not an oxidation state: in a salt it's usually smaller, and in an alloy it also counts how the atoms share the space.", "Our own script averages the atoms' charges, and gives any maximum of the density on a bond between two like atoms of a non-metal or metalloid to those atoms.", "The values leave out spin–orbit coupling.", "The remaining notes are on the crystal's structure and ground state.", "With spin–orbit coupling a gap in r²SCAN is usually too narrow, so it needn't be nearer the real one than the gap without."], "caution": "The crystal's structure or ground state is in some doubt; see the notes after the results.", "values": {"mean_charges_e": {"Bi": 1.9, "Mg": 1.76, "V": 2.27, "O": -1.28}, "charges_of_unlike_sites_e": {"O1": -1.16, "O2": -1.17, "O3": -1.39, "O4": -1.29}, "mean_basin_volumes_Å3": {"Bi": 21.1, "Mg": 5.0, "V": 7.4, "O": 15.6}}, "structure": {"cell": {"a": 12.247, "b": 5.451, "c": 7.909}, "sites": [["Bi", "4c", 0.0924, 0.25, 0.0121], ["Mg", "4c", 0.4062, 0.25, 0.1871], ["Mg", "4c", 0.4157, 0.25, 0.8014], ["V", "4c", 0.1985, 0.25, 0.4802], ["O", "4c", 0.2587, 0.25, 0.2888], ["O", "4c", 0.2938, 0.25, 0.6341], ["O", "8d", 0.0069, 0.5028, 0.8298], ["O", "8d", 0.1173, 0.5087, 0.4932]], "relaxed_in": "r²SCAN", "starting_structure": "a calculated one from the Materials Project"}, "ground_state": {"method": "r²SCAN", "program": "our DFT code", "energy_above_hull_meV_per_atom": 4, "magnetic_order": "none"}, "notes_on_the_results": {"notes": ["The remaining notes are on the crystal's structure and ground state.", "The ground state's band edges weren't searched for again with spin–orbit coupling, so its gap with that may be too wide.", "Without spin–orbit coupling, a wide gap in r²SCAN of an oxide of Bi is typically within about 10% of the measured edge of absorption."]}, "run_times": {"this_property": ["Our DFT code, r²SCAN single point with Bader charges (40 atoms, 105 k-points): 26 s on 16 vCPUs (AMD EPYC)."]}}